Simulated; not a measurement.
{"formula": "Tl2Bi2US6", "space_group": "C2/m", "property": "band gap", "method": {"name": "HSE06, without phonons or spin–orbit coupling", "program": "dft", "known_error": "We have no test on such magnets, and in our tests on four magnetic dioxides of actinides HSE06 missed the measured gap by 0.3 eV on average."}, "notes": ["Whether the gap is direct is judged in the zone of the magnetic cell, which is twice as large as the crystal's primitive cell and folds its bands.", "Spin–orbit coupling, which is left out, may narrow this gap.", "In our tests on 266 insulators with bismuth, it took 0.45 eV off the gap in the median, and up to 1.7.", "HSE06 with spin–orbit coupling isn't set up here for magnets.", "The remaining notes are on the crystal's structure and ground state.", "A partly filled 5f shell has several states in r²SCAN, and a calculation can end in one that is up to 0.1 eV per atom above the lowest, with another gap and another ranking of the magnetic orders.", "The ground state's moments on uranium are the spins alone, without the orbital moments that spin–orbit coupling brings. The real moments on uranium, and their order, may be quite different, or they may vanish.", "r²SCAN puts the filled 5f levels of uranium too high and the empty ones too low, so the real gap may be much wider than r²SCAN's.", "The ground state's two gaps alone don't show whether spin–orbit coupling has inverted the bands.", "r²SCAN+rVV10 can choose the wrong magnetic order, or give one to a crystal that really has none."], "caution": "The crystal's structure or ground state is in some doubt; see the notes after the results.", "structure": {"cell": {"a": 7.04, "b": 12.177, "c": 7.763, "beta": 108}, "sites": [["Tl", "4g", 0, 0.1692, 0], ["Bi", "4h", 0, 0.3323, 0.5], ["U", "2c", 0, 0, 0.5], ["S", "4i", 0.2509, 0, 0.2948], ["S", "8j", 0.2311, 0.1614, 0.7047]], "relaxed_in": "r²SCAN+rVV10", "starting_structure": "a calculated one from the Alexandria database"}, "values": {"band_gap_eV": 2.15, "gap_type": "indirect", "least_direct_gap_eV": 2.24, "band_gap_with_spin_orbit_eV": null}, "ground_state": {"method": "r²SCAN+rVV10", "program": "dft", "energy_above_hull_meV_per_atom": 28, "band_gap_eV": 0.96, "band_gap_with_spin_orbit_eV": 0.56, "magnetic_order": "antiferromagnetic", "kind_of_order_is_decided_in_this_method": false}, "notes_on_the_results": {"notes": ["The remaining notes are on the crystal's structure and ground state.", "The magnetic order is undecided, since the lowest states are too close to rank with confidence. The spins lie 7.0 Å or more apart and hardly couple, so they would be paramagnetic at all but the lowest temperatures.", "The gap depends on the order: in r²SCAN+rVV10 and on the same k-points, another state, with a net moment of 2.0 μB per formula unit, has a gap that is 0.07 eV narrower."]}, "run_times": {"this_property": ["HSE06 single point with band energies, 2 runs (22 atoms, 12 k-points, bands at 7 k-points, spin-polarised): 23 to 26 min each on 32 vCPUs (Intel Xeon).", "PBEsol+U single point, 3 runs (22 atoms, 4 k-points, spin-polarised): 28 s to 5.0 min each on 4 vCPUs (Intel Xeon), summing to 7.1 min.", "PBEsol+U search for the lowest filling of the orbitals (22 atoms, 4 k-points, spin-polarised, light settings): 9.0 min on 4 vCPUs (Intel Xeon).", "Together these used 27 vCPU-hours."]}}